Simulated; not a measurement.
{"material": "amorphous Si₀.₈Pr₀.₂O₁.₉ on GaN", "family": "amorphous insulators on GaN and silicon carbide", "design": {"channel": "GaN", "host": "Si", "guest": "Pr", "share": 0.2, "nitrogen": 0}, "what": "one cell of amorphous Si₀.₈Pr₀.₂O₁.₉", "formula": "Pr8O76Si32", "method": "Quenched from the melt with the learned potential PET-MAD, which also gave the vibrations, and relaxed with its cell in r²SCAN (our DFT code). The gap with vibrations is from one snapshot, so its difference from the gap at rest is noisy. A gap is at Γ. It passes over one filled level for every 20 anions, and up to as many empty ones that are spread over fewer than ten atoms. The optical permittivity is from r²SCAN in VASP.", "check_against_measurements": {"summary": "Barriers for holes were compared with 18 photoemission values from three groups, mostly of simple oxides on GaN. A change of insulator within one group's values was 0.63 eV off, against 1.03 eV for predicting no change, but among the metal oxides alone it was hardly better than predicting no change. Barriers for electrons failed the same check (1.6 eV off, no better than no change), and oxynitrides, the interface's own dipole and the other properties are unchecked.", "properties": {"barrier for holes": {"bar": "missed, with an error in a change of 0.63 eV, where 0.5 was allowed and predicting no change gives 1.03", "least_change_taken_as_resolved": "0.65 eV"}}, "failed": {"barrier for electrons": "an error in a change of 1.63 eV, against a bar of 0.50 and 1.60 for predicting no change"}}, "known_limit": "Against 12 measured cases on GaN and SiC, ten of this method's conduction edges were within about 0.8 eV, as often high as low. MgO's was about 3 eV too low, and that of an oxide of Al and Ti 1.5 eV too high. So a change in the barrier for electrons between insulators was no better than predicting none. Where our DFT code holds a lanthanide's 4f shell in the core, it uses pslibrary's PAW files with an added f projector. That projector was set by agreement with VASP, so a repeat in VASP isn't wholly independent.", "caveats": ["The learned potential treated Pr as La. DFT has Pr with its 4f shell in the core, so the edges leave out any 4f levels.", "By our own rule, a cell is partly crystallised if its cations' strongest Bragg peak is over half a perfect crystal's. Glassy ones have 0.15 to 0.4 of it, and some lie between.", "The hybrid's gaps of these glasses can miss those of real films by about 2 eV either way. Silica's is 9.9 eV against a measured 8.9 (Afanas'ev and Stesmans, 2000), and MgO's barriers on GaN are 2.3 eV for holes and 0.1 for electrons, against a measured 1.2 and 2.8 (Supardan and colleagues, 2019)."], "quench_ps": 13.8, "partly_crystallised": false, "density_g_cm3": 2.963, "optical_permittivity_zz": 2.352, "gap_ev": {"r2scan": 5.029, "hse06": 6.035, "dielectric_dependent_pbe0": 8.466, "dielectric_dependent_pbe0_with_vibrations": 8.062}, "cations": {"Pr": {"anions_around": 6.625, "median_bond_angstrom": 2.47}, "Si": {"anions_around": 4.0, "median_bond_angstrom": 1.624}}, "largest_force_left_ev_angstrom": 0.019, "structure_from_learned_potential": {"lattice_angstrom": [[12.193, 0.0, 0.0], [0.0, 12.193, 0.0], [0.0, 0.0, 12.193]], "sites_fractional": [["O", 0.4278, 0.7117, 0.8045], ["O", 0.1858, 0.7668, 0.0423], ["O", 0.5388, 0.6214, 0.001], ["O", 0.4493, 0.2154, 0.0544], ["Si", 0.0631, 0.3003, 0.5408], ["O", 0.482, 0.0032, 0.4121], ["O", 0.9568, 0.2359, 0.5836], ["Si", 0.9409, 0.2219, 0.2295], ["Si", 0.959, 0.3895, 0.9086], ["Si", 0.3459, 0.7408, 0.3503], ["O", 0.2847, 0.4176, 0.7676], ["Pr", 0.8836, 0.6308, 0.0972], ["Si", 0.146, 0.0931, 0.9416], ["O", 0.5835, 0.8319, 0.9307], ["Si", 0.9146, 0.1675, 0.9767], ["O", 0.0514, 0.7004, 0.4564], ["Si", 0.7401, 0.4031, 0.9837], ["Si", 0.5767, 0.7144, 0.2496], ["Si", 0.1659, 0.6376, 0.0093], ["Si", 0.9771, 0.5681, 0.7293], ["O", 0.6951, 0.4926, 0.0738], ["O", 0.4654, 0.1898, 0.2885], ["O", 0.8734, 0.4376, 0.0026], ["O", 0.0371, 0.8423, 0.908], ["Si", 0.1987, 0.5684, 0.2368], ["Si", 0.2945, 0.7156, 0.8103], ["O", 0.8396, 0.1368, 0.2642], ["O", 0.9024, 0.7378, 0.3029], ["O", 0.9022, 0.5401, 0.3723], ["O", 0.2944, 0.3691, 0.003], ["O", 0.2626, 0.7043, 0.6779], ["Pr", 0.602, 0.1665, 0.1416], ["O", 0.2789, 0.0704, 0.4163], ["O", 0.159, 0.2266, 0.4842], ["O", 0.2476, 0.8364, 0.8454], ["O", 0.1836, 0.9782, 0.0001], ["Si", 0.3263, 0.6313, 0.5818], ["Si", 0.7791, 0.0728, 0.3637], ["O", 0.0305, 0.3847, 0.4437], ["O", 0.4771, 0.7315, 0.3353], ["O", 0.8982, 0.557, 0.6255], ["O", 0.9109, 0.2673, 0.886], ["O", 0.067, 0.6061, 0.2561], ["O", 0.3285, 0.168, 0.602], ["O", 0.0539, 0.1885, 0.283], ["Si", 0.5483, 0.9643, 0.9391], ["O", 0.6925, 0.7558, 0.3013], ["O", 0.5949, 0.0042, 0.0576], ["O", 0.1319, 0.355, 0.1485], ["O", 0.9346, 0.4608, 0.8007], ["O", 0.3427, 0.9193, 0.5618], ["O", 0.2008, 0.1027, 0.8243], ["Si", 0.9109, 0.4088, 0.3883], ["Si", 0.1614, 0.859, 0.9513], ["O", 0.1228, 0.3562, 0.6431], ["O", 0.8181, 0.3565, 0.4729], ["Si", 0.1704, 0.3279, 0.0281], ["O", 0.2736, 0.6774, 0.2635], ["O", 0.6935, 0.2853, 0.017], ["O", 0.4567, 0.3383, 0.6548], ["O", 0.3052, 0.6971, 0.4705], ["Pr", 0.7393, 0.484, 0.6825], ["Si", 0.2244, 0.119, 0.5296], ["O", 0.9346, 0.2209, 0.0964], ["Pr", 0.3417, 0.0124, 0.7507], ["O", 0.4828, 0.508, 0.7806], ["O", 0.4569, 0.3242, 0.8726], ["O", 0.2369, 0.628, 0.8926], ["O", 0.9496, 0.6755, 0.801], ["O", 0.4547, 0.6282, 0.6081], ["O", 0.3144, 0.8701, 0.3533], ["O", 0.5049, 0.1376, 0.7132], ["O", 0.1086, 0.552, 0.7168], ["O", 0.829, 0.854, 0.1504], ["Si", 0.9864, 0.6473, 0.3587], ["Si", 0.3595, 0.9628, 0.4392], ["Si", 0.416, 0.3965, 0.7685], ["Si", 0.8048, 0.829, 0.2762], ["O", 0.806, 0.1292, 0.4814], ["O", 0.8997, 0.345, 0.2722], ["Pr", 0.789, 0.9163, 0.9637], ["Si", 0.5668, 0.528, 0.0919], ["O", 0.522, 0.199, 0.5004], ["Pr", 0.669, 0.1939, 0.825], ["O", 0.4882, 0.425, 0.0736], ["Si", 0.4205, 0.3304, 0.0034], ["O", 0.8008, 0.9406, 0.3542], ["O", 0.6368, 0.0145, 0.8521], ["O", 0.2677, 0.5127, 0.5797], ["Pr", 0.2211, 0.2783, 0.286], ["Si", 0.9695, 0.8086, 0.7938], ["O", 0.0358, 0.6151, 0.0035], ["Si", 0.5088, 0.6294, 0.7325], ["O", 0.7107, 0.4153, 0.8553], ["O", 0.2173, 0.5614, 0.1039], ["O", 0.6372, 0.6392, 0.7219], ["O", 0.2375, 0.4653, 0.3063], ["O", 0.7496, 0.265, 0.6538], ["O", 0.8007, 0.1057, 0.9635], ["O", 0.5718, 0.5839, 0.2139], ["Si", 0.827, 0.2427, 0.5501], ["O", 0.153, 0.0325, 0.5924], ["O", 0.6497, 0.1028, 0.3423], ["O", 0.7367, 0.7116, 0.0116], ["Si", 0.4572, 0.2099, 0.6158], ["Si", 0.5234, 0.1278, 0.387], ["Pr", 0.1447, 0.8399, 0.5482], ["O", 0.8561, 0.8711, 0.8031], ["O", 0.4244, 0.9837, 0.9095], ["O", 0.0116, 0.0847, 0.9426], ["Si", 0.6062, 0.7358, 0.0171], ["O", 0.1767, 0.1946, 0.0208], ["O", 0.5628, 0.7814, 0.1363], ["O", 0.0453, 0.8332, 0.6907], ["O", 0.0871, 0.3822, 0.9374], ["Si", 0.195, 0.4597, 0.679]]}, "structure_after_r2scan": {"lattice_angstrom": [[11.819, -0.066, 0.512], [-0.066, 12.181, -0.231], [0.512, -0.231, 12.649]], "sites_fractional": [["O", 0.4517, 0.7056, 0.795], ["O", 0.2034, 0.7825, 0.0487], ["O", 0.4781, 0.6699, 0.0097], ["O", 0.411, 0.258, 0.0878], ["Si", 0.075, 0.2924, 0.5275], ["O", 0.5065, 0.9914, 0.4089], ["O", 0.9642, 0.2172, 0.5562], ["Si", 0.9721, 0.2297, 0.2365], ["Si", 0.9429, 0.3825, 0.9141], ["Si", 0.349, 0.7231, 0.3701], ["O", 0.2878, 0.367, 0.753], ["Pr", 0.8519, 0.6677, 0.0129], ["Si", 0.1215, 0.0833, 0.9306], ["O", 0.4847, 0.8758, 0.9607], ["Si", 0.9048, 0.1761, 0.0151], ["O", 0.046, 0.7209, 0.452], ["Si", 0.7079, 0.4175, 0.9508], ["Si", 0.5658, 0.7199, 0.242], ["Si", 0.1724, 0.6512, 0.0233], ["Si", 0.9956, 0.5427, 0.7446], ["O", 0.6578, 0.5401, 0.9864], ["O", 0.4614, 0.1801, 0.2925], ["O", 0.8402, 0.4507, 0.983], ["O", 0.0733, 0.8289, 0.898], ["Si", 0.2085, 0.5656, 0.2378], ["Si", 0.3146, 0.7136, 0.8168], ["O", 0.8753, 0.1341, 0.2645], ["O", 0.8992, 0.7342, 0.31], ["O", 0.9044, 0.543, 0.4017], ["O", 0.2814, 0.3801, 0.9665], ["O", 0.272, 0.696, 0.694], ["Pr", 0.5934, 0.1956, 0.1404], ["O", 0.3082, 0.0594, 0.4253], ["O", 0.1823, 0.2228, 0.4735], ["O", 0.286, 0.843, 0.8538], ["O", 0.1813, 0.9893, 0.9976], ["Si", 0.3334, 0.621, 0.5932], ["Si", 0.7877, 0.0717, 0.344], ["O", 0.0457, 0.3871, 0.4491], ["O", 0.4838, 0.7034, 0.3498], ["O", 0.9355, 0.5465, 0.6381], ["O", 0.9006, 0.2556, 0.9137], ["O", 0.0753, 0.5923, 0.275], ["O", 0.3301, 0.1632, 0.607], ["O", 0.0869, 0.1934, 0.2787], ["Si", 0.5354, 0.0006, 0.9463], ["O", 0.6884, 0.7584, 0.2756], ["O", 0.572, 0.0307, 0.0647], ["O", 0.1551, 0.3446, 0.138], ["O", 0.9367, 0.4312, 0.7972], ["O", 0.3572, 0.9183, 0.574], ["O", 0.166, 0.0611, 0.8101], ["Si", 0.9255, 0.4127, 0.401], ["Si", 0.1845, 0.8636, 0.9552], ["O", 0.1193, 0.3431, 0.6356], ["O", 0.8254, 0.3526, 0.4836], ["Si", 0.1601, 0.3315, 0.0144], ["O", 0.2788, 0.6739, 0.2794], ["O", 0.6509, 0.3176, 0.0124], ["O", 0.489, 0.3117, 0.6677], ["O", 0.3018, 0.6816, 0.4886], ["Pr", 0.7675, 0.4569, 0.6638], ["Si", 0.233, 0.1147, 0.5254], ["O", 0.9613, 0.242, 0.1092], ["Pr", 0.3428, 0.0108, 0.748], ["O", 0.463, 0.4996, 0.7755], ["O", 0.4623, 0.3153, 0.8749], ["O", 0.247, 0.6371, 0.9029], ["O", 0.9644, 0.647, 0.8261], ["O", 0.4675, 0.617, 0.6045], ["O", 0.3251, 0.8539, 0.3808], ["O", 0.5173, 0.1056, 0.6776], ["O", 0.1301, 0.5247, 0.7445], ["O", 0.8491, 0.8305, 0.1376], ["Si", 0.9853, 0.6515, 0.3633], ["Si", 0.3799, 0.9508, 0.4521], ["Si", 0.4209, 0.3757, 0.7703], ["Si", 0.8134, 0.8181, 0.2626], ["O", 0.797, 0.1212, 0.4647], ["O", 0.9202, 0.3469, 0.2891], ["Pr", 0.78, 0.9455, 0.0031], ["Si", 0.5371, 0.5664, 0.0566], ["O", 0.5272, 0.1968, 0.4852], ["Pr", 0.6314, 0.1902, 0.8032], ["O", 0.4606, 0.4596, 0.048], ["Si", 0.4044, 0.3484, 0.0004], ["O", 0.802, 0.9394, 0.3271], ["O", 0.6581, 0.0149, 0.8742], ["O", 0.2833, 0.4966, 0.5911], ["Pr", 0.2631, 0.2762, 0.2576], ["Si", 0.9805, 0.7838, 0.8188], ["O", 0.0381, 0.6359, 0.0251], ["Si", 0.519, 0.6096, 0.721], ["O", 0.7032, 0.3859, 0.8267], ["O", 0.2255, 0.5759, 0.1085], ["O", 0.6519, 0.602, 0.707], ["O", 0.2618, 0.4609, 0.2862], ["O", 0.7506, 0.2448, 0.6459], ["O", 0.7824, 0.1315, 0.0545], ["O", 0.5733, 0.6007, 0.1754], ["Si", 0.8301, 0.227, 0.5381], ["O", 0.1478, 0.0282, 0.5777], ["O", 0.6607, 0.1122, 0.3153], ["O", 0.6718, 0.7813, 0.0157], ["Si", 0.4675, 0.1935, 0.6038], ["Si", 0.5303, 0.1193, 0.3761], ["Pr", 0.1378, 0.8342, 0.561], ["O", 0.8636, 0.8156, 0.8866], ["O", 0.4507, 0.0749, 0.888], ["O", 0.9814, 0.0704, 0.9654], ["Si", 0.5365, 0.7887, 0.0366], ["O", 0.1555, 0.2038, 0.9721], ["O", 0.5102, 0.8069, 0.1665], ["O", 0.0155, 0.8161, 0.7013], ["O", 0.0649, 0.3984, 0.9558], ["Si", 0.2058, 0.4314, 0.6811]]}, "run_times": ["r²SCAN and HSE06 on the channel's crystal in our DFT code (4 atoms): 11 s on 16 vCPUs (Intel Xeon).", "melt, quench and vibrations of the glass with PET-MAD, 6 runs (116 atoms): 1,604 to 2,336 s each on 4 vCPUs (AMD EPYC).", "r²SCAN relaxation of the glass in our DFT code, 6 runs (116 atoms): 221 to 1,203 s each on 16 vCPUs (Intel Xeon).", "levels of the glass in our DFT code, once with HSE06 and twice with dielectric-dependent PBE0, 6 runs (116 atoms): 194 to 666 s each on 16 vCPUs (AMD EPYC, Intel Xeon).", "melt and quench of the insulator on the channel with PET-MAD, 10 runs (293 atoms): 952 to 1,759 s each on 16 vCPUs (AMD EPYC, Intel Xeon).", "r²SCAN relaxation of the stack in our DFT code, 10 runs (383 atoms): 483 to 1,745 s each on 16 vCPUs (Intel Xeon)."]}